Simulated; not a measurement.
{"formula": "RbUI2Br8", "space_group": "P-1", "property": "altermagnetism and spin splitting", "method": {"name": "r²SCAN+rVV10", "program": "dft", "known_error": "Its classing of a given order agreed with a second analysis for all 137 antiferromagnets in our tests, so it is as sure as the calculated order and structure."}, "notes": ["The values leave out spin–orbit coupling.", "The remaining notes are on the crystal's structure and ground state.", "A partly filled 5f shell has several states in r²SCAN, and a calculation can end in one that is up to 0.1 eV per atom above the lowest, with another gap and another ranking of the magnetic orders.", "The moments on uranium are the spins alone, without the orbital moment, which opposes the spin and is usually as large or larger. The real moments on uranium, and their order, may be quite different, or they may vanish.", "r²SCAN puts the filled 5f levels of uranium too high and the empty ones too low, so the real gap may be much wider than r²SCAN's, as it was by 1.5 to 2 eV in our tests of three dioxides.", "With spin–orbit coupling a gap in r²SCAN+rVV10 is usually too narrow, so it needn't be nearer the real one than the gap without.", "r²SCAN+rVV10 can choose the wrong magnetic order, or give one to a crystal that really has none."], "caution": "The crystal's structure or ground state is in some doubt; see the notes after the results.", "structure": {"cell": {"a": 7.484, "b": 7.633, "c": 8.902, "alpha": 100.28, "beta": 88.7, "gamma": 117.26}, "sites": [["Rb", "1a", 0, 0, 0], ["U", "1b", 0, 0, 0.5], ["I", "2i", 0.6686, 0.4708, 0.8064], ["Br", "2i", 0.2066, 0.8717, 0.6513], ["Br", "2i", -0.0964, 0.6856, 0.2741], ["Br", "2i", 0.339, 0.2166, 0.3584], ["Br", "2i", 0.3636, 0.7802, 1.0282]], "relaxed_in": "r²SCAN+rVV10", "starting_structure": "a calculated one from the Alexandria database"}, "values": {"is_altermagnet": false, "largest_spin_moment_within_a_sphere_μB": 1.2}, "ground_state": {"method": "r²SCAN+rVV10", "program": "dft", "energy_above_hull_meV_per_atom": 36, "magnetic_order": "antiferromagnetic"}, "notes_on_the_results": {"notes": ["In the calculated order, spins are opposed in all of the U–U pairs at 7.48 Å and in all at 7.63 Å. The real crystal's pattern can be another.", "It isn't an altermagnet, since a translation takes one spin's atoms to the other's, which makes the two spins' bands the same at every k-point. None of the orders that were searched is one.", "The remaining notes are on the crystal's structure and ground state.", "The crystal's relaxation moved far from the starting structure.", "The crystal's strongest bonds, judged by their lengths, formed layers before its relaxation, and now form a three-dimensional network.", "The spins lie 7.5 Å or more apart and hardly couple, so they would be paramagnetic at all but the lowest temperatures."]}}